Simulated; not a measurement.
{"formula": "SrPbU2O8", "space_group": "R-3m", "property": "band gap", "method": {"name": "HSE06, without phonons or spin–orbit coupling, but for the values that name the coupling", "program": "dft", "known_error": "In our three tests on gaps that end in an empty f level, HSE06 without spin–orbit coupling lay 0 to 1.1 eV above the measured optical gap."}, "notes": ["HSE06's band edges were sought on its k-mesh, at points where the ground state's bands lie at or near their edges, and where its own levels pointed to a narrower gap. So a place that symmetry doesn't fix is usually taken from those bands, and is only rough.", "The change that spin–orbit coupling makes to the gap is from HSE06 made self-consistent with it.", "Coordinates of k are in the reciprocal axes of the conventional cell."], "structure": {"cell": {"a": 3.919, "c": 37.612}, "sites": [["Sr", "3a", 0, 0, 0], ["Pb", "3b", 0, 0, 0.5], ["U", "6c", 0, 0, 0.251], ["O", "6c", 0, 0, 0.0692], ["O", "6c", 0, 0, 0.1983], ["O", "6c", 0, 0, 0.3035], ["O", "6c", 0, 0, 0.4287]], "relaxed_in": "r²SCAN", "starting_structure": "a calculated one, made by putting other elements into a structure from the Materials Project or the Crystallography Open Database and relaxing it with the learned potential PET-OMat"}, "values": {"band_gap_eV": 3.13, "gap_type": "indirect", "valence_top_at": "near k = (0.34, 0.34, 0)", "conduction_bottom_at": "zone-boundary point k = (0.5, 0, 0.5)", "least_direct_gap_eV": 3.4, "least_direct_gap_at": "near k = (0.31, 0.32, 0.83)", "band_gap_with_spin_orbit_eV": 2.91, "least_direct_gap_with_spin_orbit_eV": 3.07}, "ground_state": {"method": "r²SCAN", "program": "dft", "energy_above_hull_meV_per_atom": 9, "band_gap_eV": 1.98, "band_gap_with_spin_orbit_eV": 1.78, "magnetic_order": "none"}, "run_times": {"this_property": ["HSE06 single point with band energies, 2 runs (12 atoms): 18 s (25 k-points, bands at 4 k-points) and 36 s (64 k-points, bands at 5 k-points) on 16 vCPUs (AMD EPYC).", "HSE06+SOC single point with band energies (12 atoms, 25 k-points, bands at 4 k-points): 5.1 min on 16 vCPUs (Intel Xeon).", "Together these used 96 vCPU-minutes."]}}